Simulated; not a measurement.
{"property": "capture of carriers at a defect's level", "host": "4H-SiC", "formula": "SiC", "space_group": "P6_3mc", "defect": "C on a site of Si next to P on a site of Si", "symbol": "C_Si–P_Si", "level": "(+1/0)", "lies_on": "the quasi-cubic site of Si and the quasi-cubic site of Si", "series": ["Capture at the levels of C_Si–P_Si in 4H-SiC", "Capture at the (+1/0) level of C_Si in 4H-SiC, alone and with a neighbouring defect", "Capture at the (+1/0) level of P_Si in 4H-SiC, alone and with a neighbouring defect"], "method": "Every value is calculated by DFT, and not measured, in our plane-wave PAW DFT code. Each is under its method's name: the screened hybrid HSE06; DD-r²SCAN, which is r²SCAN with a share of 1/ε∞ = 0.151 of unscreened exact exchange; the middle-range hybrid HISS; or plain r²SCAN, whose gap is too narrow. The cell has 160 sites, on r²SCAN's lattice, with a shifted 2×2×2 k-mesh and smooth cutoffs centred on 390 eV (HSE06, DD-r²SCAN, HISS and r²SCAN). Each charge's start came from a search of many sites, shapes and spins in r²SCAN and HSE06, on an earlier build. HSE06 relaxed those starts. To find two states that a downhill path joins, one charge's structure is then given the other charge and relaxed. Each method relaxed both states at those spins, and followed each along the line through the minima, with closed shells kept unpolarised. Lower electronic states were searched for at both minima's structures, and not at the other points. The points take a looser SCF tolerance than the default, which moved a test's energy by under 0.2 meV. Where the carrier leaves its orbital on the defect, the difference of the two curves is extended as a straight line. Levels have Kumagai and Oba's correction (Phys. Rev. B 89, 195205), and count from that method's own band edges. The ions beyond the cell are added, as a second vibration that a point charge displaces, to the relaxation energies, Huang–Rhys factors, light, barriers and cross-sections. Cross-sections follow Alkauskas, Yan and Van de Walle (Phys. Rev. B 90, 075202), on each method's anharmonic curves. All take HSE06's electron–phonon coupling with the bands within 26 meV of the edge, uncorrected for the cell's charge, and a point charge's Sommerfeld factor at HSE06's harmonic mean mass. That analysis is by our own code. There is no spin–orbit coupling, dispersion term, vibrational entropy or narrowing of the gap by vibrations.", "lab_check": {"result": "This kind missed most of the marks that were set before it was compared with measurements. Only its levels passed. The figures are HSE06's, mostly for Si, Ge and GaN, and no gate oxide or silicon nitride was checked.", "levels": "Passed in HSE06 and DD-r²SCAN, and missed in the other two. 55 of 57 were found, and missed by 0.13 eV on average (10% of the gap), and by up to 0.67. DD-r²SCAN's missed by 0.13, HISS's by 0.18 and r²SCAN's by 0.28. Differences within a host missed by 0.14 eV, which is 90% of their mean size, though those over 0.2 eV had the right sign in 93% of pairs. The only three in oxides (Ga₂O₃ and ZnO) were all about 0.4 eV too shallow (34 to 71% of their depth). HSE06's gaps of GaN and AlN are 8% too narrow, and the other hybrids' 5 to 16% too wide. Oxides' gaps may be further off.", "relaxation_energies": "Missed. 20 were too large by 0.17 eV on average (53% of the measured mean), as an offset and not a factor, and the other hybrids' were larger still. In GaN about 0.07 eV of that comes from how the measured ones are defined. Changes within a host were good to 28%, and those over 0.1 eV had the right sign in 96% of pairs. Ten phonon energies were 37% too low, largely as they leave out the ions beyond the cell.", "light": "Missed. All 16 energies were too low, by 0.45 eV on average (17%; DD-r²SCAN's missed by 12% and HISS's by 11%) and by up to 1.3 in ZnO, though changes over 0.2 eV within a host all had the right sign. Ten widths in GaN were within 11% on average, but their order was unreliable.", "cross_sections": "Missed badly. 30 of 44 got a value. The 16 that release under three times their relaxation energy were off by a median factor of 10, and by up to 10⁵. The other 14 were off by a median factor of about 6,000, and by up to 10¹⁰ or more, nearly all too low, as were all 7 at attractive centres.", "barriers": "Missed. The cross-sections' own had a value for only 11, which missed by 0.02 eV on average, or as much as their size. Of the 16 classical barriers on the curves, 8 were under 0.1 eV, and the rest were 0.12 to 2.3 eV. So a high barrier or a small cross-section here doesn't show that the real capture is slow."}, "known_error": "A random sample, of 69 levels of 25 defects, was repeated in HSE06 in a cell about twice as large, at one k-point. In gaps over 2 eV the levels moved by 0.3% of the gap on average, the relaxation energies by 1.5% of their mean and the barriers by 5% of theirs. In narrower gaps those were 1.3%, 7% and 27%, the last mostly in a few cases. Cross-sections typically moved under twofold, but at worst by over 10⁵ (in Ge). By the later, fuller set of those repeats, about one in nine distances between the minima, and one in seven Huang–Rhys factors, moved by 10% or more. Searching 26 crossings in all coordinates changed their barriers by about 20% of their mean, and lowered 5 by over 0.1 eV. In a small cell, VASP's HSE06 repeated 172 sums of the two relaxation energies to 0.3% of their mean in the wider gaps, and to 0.5% in the narrower. In one more it ended in another electronic state, and was 55% higher. A barrier that rests on an extended curve is rough. Searching 61 defects again, with three times the random moves, found a lower state at 7 of their 183 stable charges (4%).", "definitions": "Q is the mass-weighted distance along the straight line from the higher charge's minimum (x = 0) to the lower's (x = 1). A charge's relaxation energy is its energy at the other's structure above its own minimum. Its phonon energy is from the cell's curvature along Q about that minimum, and its Huang–Rhys factor counts the phonons in its relaxation. A barrier on the curves is the least classical energy at which the two states meet, with the carrier at its band's edge. Tunnelling or a crossing off the line can make a real activation energy far lower, and a repulsive centre's field adds to it. Marcus's is (released − λ)²/4λ, for the mean relaxation energy λ, where the two are within twofold. A capture is inverted if it releases more than the final charge's relaxation energy. Light's energies are vertical ones, between the level and that band's edge. They're given where they lie in the gap and both charges keep the carrier on the defect, and don't show that it glows. A width is at half height, for a Gaussian. It takes one vibration along the line for all those in the cell, and so is narrower than they would give wherever soft and stiff ones both take part. A cross-section is for direct capture by many phonons alone, into one final structure, and is the coefficient over √(3kT/m), with the density-of-states mass. It leaves out capture through excited or hydrogen-like states, other vibrations, Auger capture and light, so a real one can be far larger. The carrier is taken to be in its band, though many oxides trap holes by themselves. A host's atom between the sites, with an empty site beside it, has sometimes just swung aside by about 1 Å, with its bonds whole. A small v is a vacancy.", "notes_with_values_in_HSE06_unless_they_name_another_method": ["Some of these results are doubtful; see the notes after them."], "band_gap_eV": {"HSE06": 3.14, "DD-r²SCAN": 3.5, "HISS": 3.68, "r²SCAN": 2.61}, "level_above_valence_band_eV": {"HSE06": 3.0, "DD-r²SCAN": 2.99, "HISS": 3.25, "r²SCAN": 2.46}, "distance_between_the_minima_u½Å": {"HSE06": 2.77, "DD-r²SCAN": 2.77, "HISS": 2.89, "r²SCAN": 2.68}, "longest_move_of_an_atom_Å": {"HSE06": 0.51, "DD-r²SCAN": 0.51, "HISS": 0.52, "r²SCAN": 0.49}, "part_of_each_relaxation_energy_from_ions_beyond_the_cell_eV": 0.09, "states": [{"charge": 1, "net_spin_μB": 0, "structure_in_HSE06": "One C lies on a 4-fold site of Si, with 4 C at 1.65 to 1.70 Å. One P lies on a 4-fold site of Si, with 4 C at 1.81 to 1.87 Å. Those two atoms are 3.01 Å apart.", "relaxation_energy_eV": {"HSE06": 1.25, "DD-r²SCAN": 1.19, "HISS": 1.36, "r²SCAN": 1.07}, "phonon_energy_meV": {"HSE06": 72, "DD-r²SCAN": 69, "HISS": 74, "r²SCAN": 66}, "Huang_Rhys_factor": {"HSE06": 17.0, "DD-r²SCAN": 17.0, "HISS": 18.0, "r²SCAN": 16.0}}, {"charge": 0, "net_spin_μB": 1, "structure_in_HSE06": "One C lies 0.51 Å from a 4-fold site of Si, with 3 C at 1.57 Å. One P lies on a 4-fold site of Si, with 4 C at 1.71 to 1.84 Å. Those two atoms are 3.53 Å apart.", "relaxation_is_a_rough_one_from_an_extended_curve_in": "HSE06, DD-r²SCAN, HISS and r²SCAN", "relaxation_energy_eV": {"HSE06": 1.09, "DD-r²SCAN": 1.14, "HISS": 1.39, "r²SCAN": 0.99}, "phonon_energy_meV": {"HSE06": 45, "DD-r²SCAN": 47, "HISS": 49, "r²SCAN": 45}, "Huang_Rhys_factor": {"HSE06": 23.0, "DD-r²SCAN": 23.0, "HISS": 27.0, "r²SCAN": 21.0}}], "electron_capture": {"reaction": "C_Si–P_Si(+1) + e⁻ → C_Si–P_Si(0)", "centre": "attractive", "energy_released_eV": {"HSE06": 0.14, "DD-r²SCAN": 0.51, "HISS": 0.43, "r²SCAN": 0.15}, "barrier_rests_on_an_extended_curve_in": "HSE06, DD-r²SCAN, HISS and r²SCAN", "Marcus's_barrier_eV": {"HSE06": 0.23, "DD-r²SCAN": 0.09, "HISS": 0.16, "r²SCAN": 0.19}, "absorbed_light_that_frees_the_carrier_eV": {"HSE06": 1.39, "DD-r²SCAN": 1.71, "HISS": 1.8, "r²SCAN": 1.21}, "doubts_on_the_cross_section": "An attractive centre often captures much faster through its hydrogen-like states.", "direct_multiphonon_cross_section_at_300_K_cm²": {"HSE06": 2e-19, "DD-r²SCAN": 1.9e-16, "HISS": 6.7e-19, "r²SCAN": 2.1e-18}, "its_range_among_the_hybrids_in_decades": 3.0, "in_HSE06": {"coupling_eV_per_u½Å": 0.036, "coupling_taken_at": "C_Si–P_Si(0)", "Sommerfeld_factor_at_300_K": 9.5, "coefficient_at_300_K_cm³_per_s": 3.9e-12, "cross_section_cm²": {"150 K": 4.1e-23, "450 K": 6.2e-18}, "its_activation_energy_near_300_K_eV": 0.26}}, "hole_capture": {"reaction": "C_Si–P_Si(0) + h⁺ → C_Si–P_Si(+1)", "centre": "neutral", "energy_released_eV": {"HSE06": 3.0, "DD-r²SCAN": 2.99, "HISS": 3.25, "r²SCAN": 2.46}, "barrier_rests_on_an_extended_curve_in": "HSE06", "barrier_on_the_curves_eV": {"DD-r²SCAN": "not found, as too few points count", "HISS": "over 2.5"}, "Marcus's_barrier_eV": {"HSE06": 0.71, "DD-r²SCAN": 0.71, "HISS": 0.64, "r²SCAN": 0.5}, "emitted_light_eV": {"HSE06": 1.75, "DD-r²SCAN": 1.8, "HISS": 1.89, "r²SCAN": 1.4}, "its_width_at_0_K_eV": {"HSE06": 0.39, "DD-r²SCAN": 0.39, "HISS": 0.39, "r²SCAN": 0.38}, "direct_multiphonon_cross_section_at_300_K_cm²": {"HSE06": "under 1e-24", "HISS": "under 1e-24", "r²SCAN": 3.8e-23}, "in_HSE06": {"coupling_eV_per_u½Å": 0.036, "coupling_taken_at": "C_Si–P_Si(0)", "Sommerfeld_factor_at_300_K": 1.0}}, "agreement_between_methods": {"the_level_lies": {"in the gap's upper half": "HSE06, DD-r²SCAN, HISS and r²SCAN"}, "the_lower_barrier_on_the_curves_is": {"the electron's": "HSE06, HISS and r²SCAN"}, "the_electron's_capture_is": {"not inverted": "HSE06, DD-r²SCAN, HISS and r²SCAN"}, "the_hole's_capture_is": {"inverted": "HSE06, DD-r²SCAN, HISS and r²SCAN"}, "range_of_λ_among_the_hybrids_as_percent_of_its_mean": 17}, "atoms_in_HSE06": {"orbital_that_takes_the_carrier": "By Löwdin's projections at x = 0.6 and one k-point, which can make like atoms differ, it has 38% on C1 (mostly p) and 14% on C5 (mostly p), and 7% on the half of the atoms that is furthest from the defect.", "bonds_and_near_distances_that_change_most_Å_from_+1_to_0": ["C5–C1 1.701 → 2.640", "C5–P1 1.873 → 1.709", "Si2–C5 1.971 → 1.825", "C5–Si1 1.966 → 1.823", "C4–C1 1.666 → 1.566", "C3–C1 1.657 → 1.570"], "columns": "atom | place at x = 0, in Å from the defect's middle | move to x = 1, in Å | moments at x = 0 and 1, in μB | Bader charges likewise", "nearest_atoms": ["C1 | 0.75 1.30 0.00 | 0.03 0.48 0.16 | 0.00 0.44 | 0.10 -0.04", "P1 | -0.75 -1.30 0.00 | 0.03 -0.09 -0.05 | 0.00 0.01 | 2.34 2.66", "C2 | -0.59 2.09 -0.56 | 0.02 0.08 0.03 | 0.00 0.04 | -2.08 -2.06", "C3 | 0.77 1.30 1.66 | 0.01 0.09 0.02 | 0.00 0.03 | -2.09 -2.07", "C4 | 2.12 2.07 -0.57 | 0.01 0.10 0.03 | 0.00 0.04 | -2.07 -2.06", "C5 | 0.73 -0.30 -0.56 | -0.02 -0.41 -0.13 | 0.00 0.04 | -1.76 -2.56", "C6 | -2.25 -0.50 -0.61 | 0.03 -0.03 -0.01 | 0.00 0.01 | -2.62 -2.62", "C7 | -0.77 -1.36 1.81 | 0.01 -0.01 -0.03 | 0.00 0.01 | -2.62 -2.62", "C8 | -0.74 -3.03 -0.62 | -0.06 -0.10 0.01 | 0.00 0.00 | -2.54 -2.64", "Si1 | 2.31 -1.33 0.00 | -0.04 -0.06 -0.03 | 0.00 0.01 | 2.83 2.88", "Si2 | 0.77 -0.44 -2.52 | -0.01 -0.08 0.02 | 0.00 0.01 | 2.83 2.87"]}, "curves_in_HSE06": {"columns": "x | Q in u½Å | the cell's energy in eV above its own minimum, of C_Si–P_Si(+1) | of C_Si–P_Si(0). Brackets mark a point that the curve leaves out, as one charge's electrons are changing their state there or before it, and a dash one that wasn't obtained.", "points": ["-0.49 | -1.37 | 2.686 | (2.864)", "-0.40 | -1.11 | 1.461 | (1.651)", "-0.29 | -0.81 | 0.622 | (0.820)", "-0.23 | -0.65 | 0.355 | (0.556)", "0.00 | 0.00 | 0.000 | (0.205)", "0.20 | 0.55 | 0.123 | (0.316)", "0.40 | 1.11 | 0.361 | (0.417)", "0.60 | 1.66 | 0.615 | 0.250", "0.80 | 2.22 | 0.870 | 0.071", "1.00 | 2.77 | 1.162 | 0.000", "1.29 | 3.57 | 1.762 | 0.168", "1.54 | 4.27 | 2.562 | 0.615", "1.80 | 4.99 | 3.734 | 1.409", "2.07 | 5.75 | (5.311) | 2.603"]}, "host_crystal": {"primitive_cell_Å": ["3.0779 0.0000 0.0000", "-1.5390 2.6655 0.0000", "0.0000 0.0000 10.0772"], "supercell_matrix": [[0, 4, 0], [2, -1, -1], [-5, -2, 0]], "nearest_image_Å": 12.3, "means_over_directions_in_r²SCAN": {"optical_permittivity": 6.64, "static_permittivity": 10.0, "mean_longitudinal_optical_phonon_meV": 121}, "masses_of_one_band_and_valley_in_HSE06": {"electron": {"density_of_states": 0.35, "harmonic_mean": 0.34}, "hole": {"density_of_states": 1.6, "harmonic_mean": 0.68}}}, "notes_on_the_results": {"notes_with_values_in_HSE06_unless_they_name_another_method": ["C_Si–P_Si(0) is never the lowest charge (a negative U), by at least 0.03 eV: +1 and -1 are equal at 2.97 eV from the valence band's edge.", "In HISS the bound on the hole's barrier holds only on this straight line. Two parabolas with the mean relaxation energy would cross at under half that height, so a bent path may be far lower."]}, "run_times": ["HSE06 relaxation and search for lower electronic states in our DFT code, 3 runs (160 atoms): 18 to 22 s each on one H100.", "HSE06 in our DFT code: both charges' relaxations, the points of both curves, and the searches for lower electronic states (160 atoms): 204 s on one H100.", "HSE06 relaxation of the perfect supercell, and band edges in the primitive cell, in our DFT code (160 atoms): 12 s on one H200.", "HSE06 electron–phonon couplings with the band edges in our DFT code (160 atoms): 70 s on one H100.", "DD-r²SCAN in our DFT code: both charges' relaxations, the points of both curves, and the searches for lower electronic states (160 atoms): 224 s on one H100.", "DD-r²SCAN relaxation of the perfect supercell, and band edges in the primitive cell, in our DFT code (160 atoms): 15 s on one H100.", "HISS in our DFT code: both charges' relaxations, the points of both curves, and the searches for lower electronic states (160 atoms): 215 s on one H100.", "HISS relaxation of the perfect supercell, and band edges in the primitive cell, in our DFT code (160 atoms): 33 s on one H200.", "r²SCAN in our DFT code: both charges' relaxations, the points of both curves, and the searches for lower electronic states (160 atoms): 895 s on 32 vCPUs (AMD EPYC 9755).", "r²SCAN relaxation of the perfect supercell, and band edges in the primitive cell, in our DFT code (160 atoms): 17 s on 32 vCPUs (AMD EPYC)."]}